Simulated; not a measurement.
{"material": "amorphous La₀.₈Sm₀.₂O₁.₅ on InGaAs₂", "family": "amorphous insulators on silicon, germanium and other cubic channels", "design": {"channel": "InGaAs2", "host": "La", "guest": "Sm", "share": 0.2, "nitrogen": 0}, "what": "one cell of amorphous La₀.₈Sm₀.₂O₁.₅", "formula": "La29Sm7O54", "method": "Quenched from the melt with the learned potential PET-MAD, which also gave the vibrations, and relaxed with its cell in r²SCAN (our DFT code). The gap with vibrations is from one snapshot, so its difference from the gap at rest is noisy. A gap is at Γ. It passes over one filled level for every 20 anions, and up to as many empty ones that are spread over fewer than ten atoms. The optical permittivity is from r²SCAN in VASP.", "check_against_measurements": {"summary": "This method failed its check, against internal photoemission from one group on 12 channels and photoemission from seven groups on silicon. Between channels, a change in the insulator's conduction edge over the channel's valence edge was 0.68 eV off (root mean square), where 0.5 was allowed and predicting no change gives 0.70. A change of insulator was 0.69 eV off for electrons, against 0.64, and 0.87 for holes, against 0.92. Without silica, both were about twice as far off as predicting no change. Against internal photoemission, the conduction edges of insulators other than silica lay 0.5 eV too low on silicon, on average, and 0.5 eV too high on germanium. Barriers for holes were 0.7 eV too high on average, and Al₂O₃'s and HfO₂'s on silicon 0.9 to 2.3 eV too high. Nine of the alloy channels weren't compared, SiGe among them. The channel's gap, which the barrier for electrons subtracts, is unchecked, as are the density, the permittivity and the bonds.", "properties": {}}, "known_limit": "Where our DFT code holds a lanthanide's 4f shell in the core, it uses pslibrary's PAW files with an added f projector. That projector was set by agreement with VASP, so a repeat in VASP isn't wholly independent.", "caveats": ["The learned potential treated Sm as Y. DFT has Sm with its 4f shell in the core, so the edges leave out any 4f levels.", "By our own rule, a cell is partly crystallised if its cations' strongest Bragg peak is over half a perfect crystal's. Glassy ones have 0.15 to 0.4 of it, and some lie between.", "The hybrid's gaps of these glasses can miss those of real films by about 2 eV either way. Silica's is 9.9 eV against a measured 8.9 (Afanas'ev and Stesmans, 2000)."], "quench_ps": 13.8, "partly_crystallised": false, "density_g_cm3": 6.507, "optical_permittivity_zz": 4.327, "gap_ev": {"r2scan": 3.942, "hse06": 4.936, "dielectric_dependent_pbe0": 5.507, "dielectric_dependent_pbe0_with_vibrations": 5.275}, "cations": {"La": {"anions_around": 6.31, "median_bond_angstrom": 2.453}, "Sm": {"anions_around": 6.0, "median_bond_angstrom": 2.36}}, "largest_force_left_ev_angstrom": 0.019, "structure_from_learned_potential": {"lattice_angstrom": [[11.396, 0.0, 0.0], [0.0, 11.396, 0.0], [0.0, 0.0, 11.396]], "sites_fractional": [["La", 0.2737, 0.9666, 0.5868], ["La", 0.0941, 0.6106, 0.072], ["O", 0.6339, 0.1182, 0.5988], ["O", 0.6796, 0.5417, 0.9266], ["La", 0.9726, 0.4574, 0.7385], ["O", 0.1336, 0.7571, 0.917], ["La", 0.1442, 0.6829, 0.4953], ["O", 0.6473, 0.6746, 0.3797], ["La", 0.6144, 0.4712, 0.3337], ["Sm", 0.5172, 0.2107, 0.4633], ["O", 0.6696, 0.7346, 0.0831], ["O", 0.917, 0.6834, 0.3957], ["La", 0.286, 0.4265, 0.2707], ["Sm", 0.5466, 0.8154, 0.7774], ["O", 0.6901, 0.2941, 0.4172], ["O", 0.4332, 0.3832, 0.4122], ["O", 0.9396, 0.5444, 0.9378], ["La", 0.8094, 0.7091, 0.9363], ["O", 0.9346, 0.756, 0.1162], ["O", 0.9955, 0.6328, 0.6528], ["Sm", 0.7976, 0.115, 0.9162], ["O", 0.6611, 0.248, 0.8868], ["O", 0.1761, 0.166, 0.6043], ["O", 0.2256, 0.8918, 0.1381], ["O", 0.2868, 0.5497, 0.9931], ["O", 0.472, 0.632, 0.7498], ["O", 0.7112, 0.0988, 0.0857], ["O", 0.4616, 0.2839, 0.646], ["Sm", 0.0468, 0.2202, 0.1354], ["O", 0.9211, 0.2885, 0.2671], ["La", 0.2928, 0.9349, 0.9309], ["La", 0.2772, 0.3528, 0.5954], ["Sm", 0.3213, 0.7529, 0.2487], ["La", 0.8055, 0.4147, 0.0379], ["O", 0.7416, 0.7579, 0.757], ["La", 0.5074, 0.5933, 0.0393], ["O", 0.1538, 0.9834, 0.7746], ["O", 0.4443, 0.344, 0.8992], ["O", 0.6291, 0.522, 0.569], ["Sm", 0.7924, 0.2579, 0.5806], ["O", 0.4508, 0.791, 0.9511], ["La", 0.0584, 0.198, 0.4389], ["La", 0.5439, 0.2419, 0.0708], ["O", 0.6129, 0.4204, 0.1348], ["O", 0.965, 0.0465, 0.2136], ["O", 0.356, 0.2802, 0.141], ["La", 0.4659, 0.6345, 0.5355], ["La", 0.3374, 0.0771, 0.2264], ["O", 0.1241, 0.8917, 0.465], ["O", 0.8203, 0.5245, 0.2147], ["O", 0.2142, 0.7753, 0.6691], ["O", 0.9461, 0.3613, 0.5298], ["O", 0.1576, 0.3931, 0.4247], ["O", 0.4318, 0.59, 0.2306], ["O", 0.1602, 0.366, 0.78], ["La", 0.0274, 0.8262, 0.748], ["O", 0.1687, 0.624, 0.2791], ["O", 0.5506, 0.1331, 0.2753], ["La", 0.7633, 0.974, 0.6645], ["La", 0.7778, 0.6717, 0.5644], ["Sm", 0.7825, 0.7144, 0.2451], ["La", 0.03, 0.926, 0.0672], ["O", 0.8905, 0.8536, 0.5781], ["O", 0.9103, 0.9372, 0.8967], ["O", 0.9281, 0.2463, 0.9754], ["O", 0.1108, 0.4092, 0.1306], ["O", 0.8722, 0.0963, 0.469], ["O", 0.1589, 0.1287, 0.9898], ["La", 0.9441, 0.9089, 0.3889], ["O", 0.1775, 0.183, 0.2801], ["La", 0.7689, 0.1372, 0.2823], ["O", 0.4614, 0.8862, 0.2242], ["La", 0.0708, 0.1597, 0.7959], ["O", 0.3986, 0.0529, 0.443], ["O", 0.8752, 0.1381, 0.7271], ["O", 0.2804, 0.5556, 0.5996], ["O", 0.4109, 0.9586, 0.7522], ["La", 0.5545, 0.9038, 0.4006], ["La", 0.5893, 0.9281, 0.073], ["La", 0.2751, 0.631, 0.7975], ["La", 0.596, 0.4388, 0.7643], ["O", 0.6484, 0.9818, 0.8465], ["La", 0.9718, 0.47, 0.3442], ["O", 0.7884, 0.3963, 0.7196], ["O", 0.3533, 0.7759, 0.4337], ["O", 0.5862, 0.8126, 0.5833], ["O", 0.7401, 0.9097, 0.3017], ["La", 0.511, 0.1396, 0.7848], ["O", 0.4371, 0.0617, 0.0112], ["La", 0.2616, 0.3413, 0.9677]]}, "structure_after_r2scan": {"lattice_angstrom": [[11.817, -0.028, -0.032], [-0.028, 11.204, 0.216], [-0.032, 0.216, 11.462]], "sites_fractional": [["La", 0.2633, 0.9462, 0.5863], ["La", 0.1003, 0.6156, 0.0704], ["O", 0.6409, 0.1219, 0.6017], ["O", 0.6766, 0.572, 0.932], ["La", 0.9907, 0.4474, 0.8038], ["O", 0.1412, 0.7838, 0.9537], ["La", 0.1526, 0.636, 0.5207], ["O", 0.616, 0.6614, 0.364], ["La", 0.6495, 0.4561, 0.3338], ["Sm", 0.5123, 0.2022, 0.4629], ["O", 0.662, 0.7624, 0.0882], ["O", 0.8985, 0.691, 0.4165], ["La", 0.2708, 0.4169, 0.2742], ["Sm", 0.5693, 0.8087, 0.7657], ["O", 0.6867, 0.2691, 0.4054], ["O", 0.4387, 0.3916, 0.4038], ["O", 0.9313, 0.565, 0.9649], ["La", 0.808, 0.7351, 0.9542], ["O", 0.9277, 0.7717, 0.1294], ["O", 0.0045, 0.6074, 0.6605], ["Sm", 0.7951, 0.1294, 0.9075], ["O", 0.6388, 0.2579, 0.8757], ["O", 0.1539, 0.1394, 0.5835], ["O", 0.2267, 0.9196, 0.1467], ["O", 0.1712, 0.5278, 0.8988], ["O", 0.5071, 0.6246, 0.7138], ["O", 0.7116, 0.1227, 0.0852], ["O", 0.4402, 0.2589, 0.646], ["Sm", 0.0403, 0.2291, 0.1303], ["O", 0.8981, 0.314, 0.2296], ["La", 0.3031, 0.9234, 0.9363], ["La", 0.2615, 0.3236, 0.6039], ["Sm", 0.2878, 0.7643, 0.2714], ["La", 0.8016, 0.4238, 0.0572], ["O", 0.8162, 0.7615, 0.7549], ["La", 0.5103, 0.6084, 0.0597], ["O", 0.1838, 0.9678, 0.7802], ["O", 0.4285, 0.4545, 0.9181], ["O", 0.6523, 0.4714, 0.5604], ["Sm", 0.7711, 0.2958, 0.5914], ["O", 0.4361, 0.7594, 0.9235], ["La", 0.0346, 0.209, 0.4392], ["La", 0.5322, 0.2504, 0.0725], ["O", 0.6093, 0.4251, 0.1378], ["O", 0.9693, 0.0515, 0.2305], ["O", 0.3476, 0.2787, 0.1349], ["La", 0.4746, 0.5732, 0.5204], ["La", 0.3255, 0.0818, 0.2399], ["O", 0.1652, 0.8512, 0.4189], ["O", 0.805, 0.5428, 0.2219], ["O", 0.2104, 0.7525, 0.6726], ["O", 0.9116, 0.3752, 0.4881], ["O", 0.1478, 0.4062, 0.4464], ["O", 0.3396, 0.5997, 0.1656], ["O", 0.154, 0.3128, 0.7762], ["La", 0.0391, 0.7963, 0.7687], ["O", 0.1378, 0.6143, 0.2945], ["O", 0.5285, 0.1332, 0.2516], ["La", 0.7958, 0.9765, 0.6417], ["La", 0.805, 0.6326, 0.6006], ["Sm", 0.7702, 0.7386, 0.2593], ["La", 0.0382, 0.9368, 0.0731], ["O", 0.9834, 0.8979, 0.6012], ["O", 0.9335, 0.9682, 0.8972], ["O", 0.9207, 0.2813, 0.962], ["O", 0.1303, 0.409, 0.1178], ["O", 0.874, 0.0727, 0.4616], ["O", 0.1414, 0.1313, 0.9887], ["La", 0.9818, 0.8949, 0.4013], ["O", 0.1695, 0.2077, 0.2913], ["La", 0.7732, 0.128, 0.2845], ["O", 0.4466, 0.8806, 0.2292], ["La", 0.0645, 0.1238, 0.7887], ["O", 0.3927, 0.0402, 0.4437], ["O", 0.8706, 0.1651, 0.7182], ["O", 0.2974, 0.5276, 0.6187], ["O", 0.4286, 0.934, 0.7234], ["La", 0.5394, 0.8752, 0.4162], ["La", 0.5834, 0.9515, 0.1044], ["La", 0.319, 0.6261, 0.8003], ["La", 0.6056, 0.4528, 0.7897], ["O", 0.6704, 0.9738, 0.8376], ["La", 0.9677, 0.4952, 0.3345], ["O", 0.8063, 0.4477, 0.7317], ["O", 0.3801, 0.7409, 0.4475], ["O", 0.6543, 0.8238, 0.584], ["O", 0.6998, 0.9245, 0.2912], ["La", 0.5218, 0.1151, 0.7713], ["O", 0.4448, 0.0705, 0.9816], ["La", 0.2555, 0.3444, 0.9591]]}, "run_times": ["r²SCAN and HSE06 on the channel's crystal in our DFT code (8 atoms): 279 s on 16 vCPUs (AMD EPYC).", "melt, quench and vibrations of the glass with PET-MAD, 6 runs (90 atoms): 1,674 to 1,742 s each on 4 vCPUs (AMD EPYC).", "r²SCAN relaxation of the glass in our DFT code, 6 runs (90 atoms): 443 to 1,576 s each on 16 vCPUs (AMD EPYC, Intel Xeon).", "levels of the glass in our DFT code, once with HSE06 and twice with dielectric-dependent PBE0, 6 runs (90 atoms): 306 to 807 s each on 16 vCPUs (AMD EPYC, Intel Xeon).", "melt and quench of the insulator on the channel with PET-MAD, 10 runs (225 atoms): 571 to 1,683 s each on 16 vCPUs (AMD EPYC, Intel Xeon).", "r²SCAN relaxation of the stack in our DFT code, 10 runs (225 atoms): 326 to 1,019 s each on 16 vCPUs (AMD EPYC, Intel Xeon)."]}